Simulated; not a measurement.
{"title": "Co-reactant's ligand exchange, on β-Si₃N₄(0001) with 6.0 NH₂ and 6.0 NH per nm²: first WF₆ binds at N–H and loses F as HF; then NH₃ replaces the grafted group's F with NH₂, releasing HF; and in this step NH₃ replaces the grafted group's F with NH₂, releasing HF", "sort": "co-reactant's ligand exchange", "process": "Steps of this sort occur in a co-reactant's half-cycle of atomic layer deposition. These molecules and this surface are one of many combinations that were calculated for comparison, and need not be a working process.", "equation": "N–WF₄(NH₂)* + NH₃ → N–WF₃(NH₂)₂* + HF", "notation": "A star marks what is bound to the surface. The atoms before a grafted atom count the surface's hydrogens that its ligands have taken, and it may be bonded to more.", "surface": "β-Si₃N₄(0001) with 6.0 NH₂ and 6.0 NH per nm², carrying the product of N–H* + WF₆ → N–WF₅* + HF, and then of N–WF₅* + NH₃ → N–WF₄(NH₂)* + HF. Its W atom is bonded to one N of the face's own. Beyond those equations, a proton has moved between the face's own groups, making an NH₂ bonded to two Si", "molecules": ["WF₆, tungsten hexafluoride", "NH₃, ammonia", "HF, hydrogen fluoride"], "series": [{"series": "on β-Si₃N₄(0001) with 6.0 NH₂ and 6.0 NH per nm²: NH₃ replaces one F of grafted WF₆ after another", "what_changes": "the number of ligands already replaced", "here": 1}], "method": {"slab": "The slab was cut from the bulk crystal, with five atomic planes. Its lowest layers are held at the bulk's places, and their cut bonds are capped with H. Its top was annealed with the learned potential PET-MAD-S 1.6, and r²SCAN+rVV10 then chose among several forms. The cell has r²SCAN+rVV10's own lattice constants. The crystal's own narrow channels run straight through the slab, to its held back. For this record DFT relaxed all but the 60 held atoms of the slab's 166 (WSi₄₅N₇₀H₄₆F₄), in a periodic cell of 13.16 by 13.16 Å at 120° (1.50 nm²) that is 25 Å high. Any DFT that went into making the slab beforehand, as for its lattice constants, was done in our DFT code, another plane-wave PAW code.", "dft": "Plane-wave PAW DFT in VASP 6.6.1, with a cutoff of 500 eV, the Γ point alone, Gaussian smearing of 0.01 eV and a dipole correction. Each gas is one molecule in a box, at the same cutoff. The PAW datasets are VASP's F_GW_new, H_GW, N_GW_new, Si and W_sv_GW, whose projectors are applied in real space on slabs. Structures were converged on r²SCAN+rVV10's own forces, to 0.03 eV/Å unless a doubt says otherwise, by our optimiser, in which a learned potential only chooses the next point. Each energy is then a single point from a fresh start, with its total moment held at a whole number. Where a closed shell on a slab had orbitals that polarise easily, or a narrow gap, a start with opposed moments was tried too, and a triplet if that won, if the gap was narrow or, in r²SCAN+rVV10, if one atom had filled and empty levels close together. A molecule with a small gap was tried at other total moments. Other methods began from r²SCAN+rVV10's moments, and on a slab kept an open shell's total. The lowest state is given, and that search can miss a lower one. The values in HSE06-D3(BJ), rev-vdW-DF2 and RPBE are such single points on r²SCAN+rVV10's structures, and not those methods' own minima or saddles. RPBE has no dispersion term, so can put a state that dispersion binds, as it does a large adsorbed molecule, far too high. Short launches in RPBE start each run, seed its spins, and print the charges of r²SCAN+rVV10's orbitals, which they then hold still. Their energies and forces, of which VASP can warn, aren't used.", "search": "Paths were searched with the potential PET-MAD (PET-MAD-S 1.6, learned from r²SCAN without spin), with D3(BJ) added. From 16 choices of reacting atoms it relaxed 221 poses with the bonds half made, tried to climb from 43 of them to saddles, and drove the bonds from 20 other starts, and found 25 paths, repeats included. The choices were of these sorts: at the grafted W, with the molecule's hydrogen going straight to the F; at the grafted W, with the proton brought to an NH₂ bonded to one W; at the grafted W, with the proton brought to an NH bonded to two Si; at the grafted W, with the proton brought to an NH₂ bonded to one Si. A second learned potential made 172 further searches for saddles and relaxed 200 poses of the adsorbed gas. 8 of the lowest paths were then tried in DFT. The record gives one that runs downhill from the gas if there is one, and otherwise the lowest, preferring those without side reactions. Each saddle has a negative curvature in DFT, and was followed down on both sides. A lower path, or another reaction altogether, may exist. Any barrier between the gas and the path's start wasn't searched for in DFT.", "zero_point_terms": "They are harmonic, from the vibrations of 13 atoms at and around the reacting bonds, with all the others held. Each is for r²SCAN+rVV10's own states, and needn't suit a method whose value is between others. DFT's are from central differences of 0.03 Å, which soften the turning of an X–H, so that a free H₂'s or HF's reads up to about 200i cm⁻¹. "}, "known_errors": ["This sort of step missed our check against measurements. Against 4 measured apparent activation energies, of silanes with silica's OH and of water with Al–CH₃, with zero-point terms added, r²SCAN+rVV10 was off by 0.27 eV on average (31% of their mean size), and too low in 2. On the same structures the error was 0.26 eV (30%) in HSE06-D3(BJ), 0.28 eV (33%) in rev-vdW-DF2, 0.48 eV (56%) in RPBE. Of 5 differences over 0.3 eV between those cases, r²SCAN+rVV10 had the right sign in 3, and was off by 0.45 eV (55%) on average. One reference was measured in supercritical CO₂, and one is our slope through two measured rates. No barrier of a metal precursor, or on a nitride, was checked. As a rough test of energies, one molecule's ligand exchanges in r²SCAN+rVV10 released this share of a whole cycle's measured heat, which includes the film's condensation: 72% for Al₂O₃. These checks, and any counts of repeated searches, are from calculations in our DFT code, another code. On our DFT code's structures for 81 cases, VASP's barriers and energies differed from that code's by a mean 0.016 eV in r²SCAN+rVV10 (1.4% of their mean size), by 0.009 eV or less in HSE06-D3(BJ) and RPBE (under 1%), and by 0.031 eV in rev-vdW-DF2 (3%). In the 38 quickest of 64 cases that were repeated whole, r²SCAN+rVV10's values differed by a median 0.013 eV (1%). But three of those searches ended with another path or site, and had values up to fourfold, or 1.5 eV, apart.", "In 97 random steps of this kind, searched with one potential, a second search with twice the tries found a path more than 0.1 eV lower, or one with no barrier, in 16, where barriers averaged 0.9 eV. Three slower ones hadn't ended, and neither search can find a mechanism that wasn't among its routes.", "In our DFT code, a finer k-mesh moved barriers and reaction energies by under 0.01 eV on average (under 1%), and by 0.17 eV at most.", "Energies are electronic ones, extrapolated to no smearing, with no zero-point, thermal or entropy terms and no spin–orbit coupling. They hold for this slab and coverage, and the slab's size wasn't varied for this case."], "doubts": ["Some of these results are doubtful; see the notes after them."], "reacting_bonds": {"site_and_mechanism": "at the grafted W, with the molecule's hydrogen going straight to the F", "bonds_to_form": ["W159–N167"], "bonds_to_break": ["N167–H168", "W159–F163"], "pairs_that_the_search_drew_together": ["H168–F163"]}, "outcome": "One saddle was found on the path. The path's largest rise is from the adsorbed complex to the products apart.", "values": [{"quantity": "barrier", "definition": "The energy of the saddle less that of the adsorbed complex. The path itself starts 0.53 eV above the latter, and no barrier between those two was calculated.", "eV": null}, {"quantity": "saddle's energy from the gas", "definition": "The energy of the saddle less that of the reactants apart. It's negative where the saddle lies below the gas's level.", "eV": null}, {"quantity": "reverse barrier", "definition": "The energy of the saddle less that of the path's end.", "eV": null}, {"quantity": "largest rise", "definition": "Each method's own largest rise from one state to a later one, between the reactants and the products, among the states that it calculated. In r²SCAN+rVV10 it's from the adsorbed complex to the products apart.", "eV": null}, {"quantity": "adsorption energy", "definition": "The energy of the adsorbed complex less that of the reactants apart. It's negative where the gas binds, before it reacts. Only places near the reacting sites were searched.", "eV": {"r²SCAN+rVV10": -0.5, "HSE06-D3(BJ)": -0.46, "rev-vdW-DF2": -0.44, "RPBE": -0.12}, "agreement": "The slab's 3 methods with dispersion agree on the sign, and span 0.06 eV, or 12% of r²SCAN+rVV10's value. RPBE, without dispersion, has the same sign as r²SCAN+rVV10.", "zero_point_term_to_add_eV": {"r²SCAN+rVV10": 0.05}}, {"quantity": "reaction energy", "definition": "The energy of the products apart less that of the reactants apart. It's negative where the step releases energy. The surface after was relaxed from this path's end, and may not be in its lowest form.", "eV": {"r²SCAN+rVV10": 1.04, "HSE06-D3(BJ)": 0.9, "rev-vdW-DF2": 0.96, "RPBE": 1.11}, "agreement": "The slab's 3 methods with dispersion agree on the sign, and span 0.14 eV, or 13% of r²SCAN+rVV10's value. RPBE, without dispersion, has the same sign as r²SCAN+rVV10.", "zero_point_term_to_add_eV": {"r²SCAN+rVV10": -0.06}}, {"quantity": "reaction energy before anything leaves", "definition": "The energy of the path's end less that of the reactants apart.", "eV": {"r²SCAN+rVV10": 0.3, "HSE06-D3(BJ)": 0.24, "rev-vdW-DF2": 0.26, "RPBE": 0.68}, "agreement": "The slab's 3 methods with dispersion agree on the sign, and span 0.06 eV, or 20% of r²SCAN+rVV10's value. RPBE, without dispersion, has the same sign as r²SCAN+rVV10.", "zero_point_term_to_add_eV": {"r²SCAN+rVV10": 0.05}}, {"quantity": "desorption energy of what leaves", "definition": "The energy of the products apart less that of the path's end. It includes the surface's relaxation afterwards, and no barrier to it was searched for.", "eV": {"r²SCAN+rVV10": 0.74, "HSE06-D3(BJ)": 0.66, "rev-vdW-DF2": 0.69, "RPBE": 0.43}, "agreement": "The slab's 3 methods with dispersion agree on the sign, and span 0.08 eV, or 11% of r²SCAN+rVV10's value. RPBE, without dispersion, has the same sign as r²SCAN+rVV10.", "zero_point_term_to_add_eV": {"r²SCAN+rVV10": -0.1}}], "notes": ["A separate search over sites and conformers found no product of this equation alone that lies more than 0.05 eV below this path's.", "No rate is given, since the barrier or the vibrations that were calculated don't support one.", "HSE06-D3(BJ)'s exact exchange is on VASP's coarser grid (PRECFOCK = Fast). "], "states": {"about": "All of these are r²SCAN+rVV10's, unless a key names another method. An atom's number is its place in the cell, and a bonded neighbour is any atom within about 1.3 times the sum of the covalent radii, which at a saddle can be a mere contact. Energies count from the surface before the step, with any arriving gas far away. An imaginary wavenumber is from DFT's curvature along a direction that the optimiser's model gave, so its size is roughly a lower limit. Stiff vibrations are the harmonic ones above 1300 cm⁻¹, of the atoms around the reacting bonds alone. A slab's gap and edges are those of the whole thin slab at its k-points, surface states and underside included, so they aren't the material's own. Where a molecule has no bound empty level, its LUMO is a state of its box. The dipole is the whole cell's, and is positive where its positive end is on top. Bader's charges are from VASP's smooth valence density, in basins that critic2 found, and in tests lay up to 0.23 e from those of our DFT code (about 6% of Si's, and 10% of H's). ", "in_order": [{"state": "the surface before the step", "is": "a minimum", "lengths_Å": {"W159–F163": 1.91}, "stiff_vibrations_per_cm": [1535, 3514, 3626], "bonded_neighbours_Å": {"W159": "N134 1.79, N164 1.94, F163 1.91, F161 1.92, F160 1.94, F162 1.97", "F163": "W159 1.91"}, "bader_charges_e": {"W159": 3.05, "F163": -0.68}, "gap_eV": {"r²SCAN+rVV10": 2.99, "HSE06-D3(BJ)": 3.95}, "band_edges_from_the_vacuum_eV": {"r²SCAN+rVV10": {"highest_filled": -5.66, "lowest_empty": -2.67}, "HSE06-D3(BJ)": {"highest_filled": -6.29, "lowest_empty": -2.34}}, "dipole_e_Å": -0.42}, {"state": "the arriving gas", "is": "a molecule of NH₃", "lengths_Å": {"N167–H168": 1.01}, "stiff_vibrations_per_cm": [1663, 1665, 3449, 3570, 3574], "bonded_neighbours_Å": {"N167": "H169 1.01, H168 1.01, H170 1.01", "H168": "N167 1.01"}, "bader_charges_e": {"N167": -1.23, "H168": 0.41}, "homo_lumo_gap_eV": {"r²SCAN+rVV10": 6.21, "HSE06-D3(BJ)": 6.75}}, {"state": "the adsorbed complex", "is": "a minimum off the path, the lowest that was found with the gas whole, which may lie at another site", "energy_eV": -0.5, "lengths_Å": {"N167–H168": 1.02, "N167–H155": 2.22, "H168–F160": 2.25}, "stiff_vibrations_per_cm": [1533, 1655, 1676, 3411, 3513, 3514, 3546, 3624], "bonded_neighbours_Å": {"H155": "N152 1.01", "F160": "W159 1.96", "N167": "H170 1.02, H169 1.02, H168 1.02", "H168": "N167 1.02"}, "bader_charges_e": {"H155": 0.49, "F160": -0.71, "N167": -1.27, "H168": 0.47, "sum over the atoms from the gas": 0.02}, "gap_eV": {"r²SCAN+rVV10": 2.8, "HSE06-D3(BJ)": 3.75}, "dipole_e_Å": -0.11}, {"state": "the path's start", "is": "a minimum", "energy_eV": 0.03, "lengths_Å": {"W159–N167": 2.25, "N167–H168": 1.02, "W159–F163": 2.01, "H168–F163": 2.21}}, {"state": "the saddle", "is": "a saddle", "lengths_Å": {"W159–N167": 2.18, "N167–H168": 1.07, "W159–F163": 2.85, "H168–F163": 1.48}, "angles_deg": {"H168–N167–W159": 96, "F163–W159–N167": 56}, "stiff_vibrations_per_cm": [1549, 1557, 1627, 2692, 3451, 3506, 3558, 3597], "bonded_neighbours_Å": {"W159": "N134 1.78, N164 1.96, N167 2.18, F162 1.91, F160 1.93, F161 1.98", "F163": "none", "N167": "H169 1.01, H170 1.01, H168 1.07, W159 2.18", "H168": "N167 1.07"}, "bader_charges_e": {"W159": 2.96, "N167": -1.35, "H168": 0.59}, "gap_eV": {"r²SCAN+rVV10": 2.76, "HSE06-D3(BJ)": 3.71}, "dipole_e_Å": -0.35}, {"state": "the path's end", "is": "a minimum", "energy_eV": 0.3, "lengths_Å": {"W159–N167": 2.07, "N167–H168": 1.49, "W159–F163": 3.82, "H168–F163": 1.02}, "stiff_vibrations_per_cm": [1520, 1544, 2203, 3458, 3470, 3555, 3580], "bonded_neighbours_Å": {"W159": "N134 1.79, N164 1.95, N167 2.07, F162 1.93, F160 1.94, F161 1.96", "F163": "H168 1.02", "N167": "H169 1.01, H170 1.02, W159 2.07", "H168": "F163 1.02"}, "bader_charges_e": {"W159": 2.97, "N167": -1.35, "H168": 0.7}, "gap_eV": {"r²SCAN+rVV10": 3.06, "HSE06-D3(BJ)": 4.0}, "dipole_e_Å": -0.58}, {"state": "the surface after the step", "is": "a minimum", "lengths_Å": {"W159–N167": 1.97}, "stiff_vibrations_per_cm": [1508, 1532, 3502, 3513, 3620, 3621], "bonded_neighbours_Å": {"W159": "N134 1.79, N164 1.96, N167 1.97, F160 1.94, F162 1.98, F161 2.00", "N167": "H169 1.01, H170 1.01, W159 1.97"}, "bader_charges_e": {"W159": 2.96, "N167": -1.33}, "gap_eV": {"r²SCAN+rVV10": 3.29, "HSE06-D3(BJ)": 4.23}, "band_edges_from_the_vacuum_eV": {"r²SCAN+rVV10": {"highest_filled": -5.69, "lowest_empty": -2.4}, "HSE06-D3(BJ)": {"highest_filled": -6.32, "lowest_empty": -2.1}}, "dipole_e_Å": -0.45}, {"state": "the leaving gas", "is": "a molecule of HF", "lengths_Å": {"H168–F163": 0.92}, "stiff_vibrations_per_cm": [4059], "bonded_neighbours_Å": {"F163": "H168 0.92", "H168": "F163 0.92"}, "bader_charges_e": {"F163": -0.78, "H168": 0.78}, "homo_lumo_gap_eV": {"r²SCAN+rVV10": 9.72, "HSE06-D3(BJ)": 10.73}}]}, "structures": {"about": "Positions in Å of the reacting groups and the atoms that hold them, with the vacuum along +z. The slab is periodic in its plane, so two bonded atoms may be printed a cell apart. The minima and saddles are r²SCAN+rVV10's.", "the path's start": "N134 1.96 8.84 14.38; W159 2.57 8.51 16.04; F160 3.27 8.80 17.83; F161 2.19 6.58 15.96; F162 4.23 7.63 15.63; F163 3.89 9.99 15.75; N164 0.79 8.23 17.02; N167 1.69 10.52 16.51; H168 1.99 11.12 15.75; H169 0.68 10.50 16.58; H170 2.12 10.84 17.38", "the saddle": "N134 1.93 8.88 14.42; W159 2.38 8.28 16.04; F160 2.95 8.20 17.88; F161 2.20 6.31 15.92; F162 4.11 7.63 15.56; F163 4.48 10.18 15.79; N164 0.53 8.09 16.65; N167 2.24 10.34 16.73; H168 3.24 10.60 16.48; H169 1.56 10.89 16.23; H170 2.06 10.37 17.73", "the path's end": "N134 1.93 8.88 14.42; W159 2.35 8.35 16.08; F160 2.70 8.15 17.97; F161 2.29 6.40 15.89; F162 4.21 7.96 15.73; F163 5.39 10.64 16.30; N164 0.49 8.34 16.67; N167 2.92 10.28 16.55; H168 4.40 10.44 16.40; H169 2.45 10.99 16.01; H170 2.78 10.46 17.54"}, "notes_on_the_results": {"doubts": ["The path's start lies 0.53 eV above the adsorbed complex. No path up to it was converged, so a higher saddle may lie there. Or a much easier way may start from that complex.", "Another proposed path, which might be lower, came to nothing in DFT. It reacted in another way first."]}, "run_times": ["search for the lowest product with the learned potential PET-MAD and D3(BJ), 3 runs (166 to 170 atoms): 671 to 1,120 s each on 16 vCPUs (AMD EPYC).", "first guesses at the step's saddles with the learned potential PET-MAD and D3(BJ), 3 runs (166 to 170 atoms): 610 to 801 s each on 16 vCPUs (AMD EPYC).", "relaxations with a learned potential, and not DFT, 4 runs (164 to 170 atoms): 33 to 56 s each on one shared H100.", "checks of the proposed structures with the learned potential PET-MAD and D3(BJ), 4 runs (166 to 170 atoms): 56 to 400 s each on 8 vCPUs (AMD EPYC).", "r²SCAN+rVV10 relaxation in VASP, with the learned potential PET-MAD choosing the steps (159 atoms): 1,488 s on 16 vCPUs (AMD EPYC).", "r²SCAN+rVV10 single point in VASP, after a rough start in RPBE, 22 runs (159 to 170 atoms): 540 to 1,631 s each on 32 vCPUs (AMD EPYC, Intel Xeon).", "r²SCAN+rVV10 relaxation of a molecule in VASP, with the learned potential PET-MAD choosing the steps, 3 runs (2 to 7 atoms): 43 to 1,359 s each on 8 vCPUs (AMD EPYC).", "r²SCAN+rVV10 single point of a molecule in VASP, after a rough start in RPBE, 3 runs (2 to 7 atoms): 116 to 162 s each on 8 vCPUs (AMD EPYC).", "r²SCAN+rVV10 relaxation in VASP, with the learned potential PET-MAD choosing the steps, 18 runs (164 to 170 atoms): 467 to 2,104 s each on 32 vCPUs (AMD EPYC, Intel Xeon).", "search for the step's paths with the learned potential PET-MAD and D3(BJ) (170 atoms): 16,836 s on 16 vCPUs (AMD EPYC).", "searches for saddles and their ends with a learned potential, and not DFT, 3 runs (170 atoms): 38 to 469 s each on one shared H100.", "turning groups about their bonds, with no energies: 5 s on 4 vCPUs (Intel Xeon).", "r²SCAN+rVV10 search for saddles and their ends in VASP, with the learned potential PET-MAD choosing the steps (170 atoms): 65,482 s on 32 vCPUs (Intel Xeon).", "rev-vdW-DF2 single point of a molecule in VASP, after a rough start in RPBE, 2 runs (2 to 4 atoms): 25 to 33 s each on 8 vCPUs (AMD EPYC, Intel Xeon).", "RPBE single point of a molecule in VASP, after a rough start in RPBE, 2 runs (2 to 4 atoms): 15 s each on 8 vCPUs (AMD EPYC, Intel Xeon).", "HSE06-D3(BJ) single point of a molecule in VASP, after a rough start in RPBE, 2 runs (2 to 4 atoms): 19 to 26 s each on 8 vCPUs (AMD EPYC, Intel Xeon).", "rev-vdW-DF2 single point in VASP, after a rough start in RPBE, 5 runs (166 to 170 atoms): 725 to 1,097 s each on 16 vCPUs (AMD EPYC, Intel Xeon).", "RPBE single point in VASP, after a rough start in RPBE, 5 runs (166 to 170 atoms): 424 to 743 s each on 16 vCPUs (AMD EPYC, Intel Xeon).", "HSE06-D3(BJ) single point in VASP, after a rough start in RPBE, 5 runs (166 to 170 atoms): 647 to 6,769 s each on 32 vCPUs (AMD EPYC, Intel Xeon).", "r²SCAN+rVV10 force constants by finite differences in VASP, 5 runs (166 to 170 atoms): 6,620 to 8,374 s each on 32 vCPUs (AMD EPYC, Intel Xeon).", "r²SCAN+rVV10 force constants by finite differences in VASP, 2 runs (2 to 4 atoms): 197 to 578 s each on 8 vCPUs (AMD EPYC, Intel Xeon)."]}